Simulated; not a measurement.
{"formula": "La6InSe5", "space_group": "C2/m", "property": "relaxed structure and formation energy", "method": {"name": "r²SCAN+rVV10", "program": "dft"}, "notes": ["A learned potential took the relaxation's first steps, and DFT finished it. No distortion of lower symmetry was looked for, except any that an order of spins or orbitals brings, so the crystal may be unstable against one.", "The hull is built from a list of measured and predicted phases of these elements, in the same method. Most of those were relaxed by a learned potential and then loosely by DFT, which in a few left the potential's cell as it was.", "The states at the Fermi level are averaged over about 0.1 eV.", "A label such as La1 counts that element's sites, in the structure's order.", "The formation energy is relative to double hcp La, fcc In and trigonal Se.", "Our list of phases has no other structure of this formula, so none was compared."], "structure": {"cell": {"a": 7.56, "b": 13.099, "c": 7.553, "beta": 109.5}, "sites": [["La", "4i", 0.2548, 0, 0.748], ["La", "8j", 0.2463, 0.3308, 0.7467], ["In", "2a", 0, 0, 0], ["Se", "2d", 0, 0.5, 0.5], ["Se", "4g", 0, 0.3331, 0], ["Se", "4h", 0, 0.1643, 0.5]], "relaxed_in": "r²SCAN+rVV10", "before_relaxation": {"source": "a calculated one from the Alexandria database", "space_group": "C2/m", "cell": {"a": 7.592, "b": 13.122, "c": 7.572, "beta": 109.41}, "sites": [["La", "4i", 0.257, 0, 0.7471], ["La", "8j", 0.2448, 0.3295, 0.7449], ["In", "2a", 0, 0, 0], ["Se", "2d", 0, 0.5, 0.5], ["Se", "4g", 0, 0.3329, 0], ["Se", "4h", 0, 0.1636, 0.5]]}}, "values": {"formation_energy_eV_per_atom": -1.977, "energy_above_hull_meV_per_atom": 29, "cohesive_energy_eV_per_atom": 5.44, "band_gap_eV": 0.0, "states_at_fermi_level_per_eV_per_atom": 0.47, "unenhanced_sommerfeld_coefficient_mJ_per_K2_per_mol_of_atoms": 1.11, "density_g_per_cm3": 6.33, "volume_Å3_per_atom": 29.38, "magnetic_order": "none", "dimensions_of_bonding": 3, "is_polar": false, "nearest_neighbours_Å": {"La–Se": 3.04, "La–In": 3.13}, "neighbours": {"La1": "5 Se (1 at 3.04, 2 at 3.07 and 2 at 3.08 Å) and 1 In at 3.13 Å", "La2": "5 Se (1 at 3.06, 2 at 3.08 and 2 at 3.09 Å) and 1 In at 3.13 Å", "In": "6 La at 3.13 Å [octahedron]", "Se1": "6 La (2 at 3.04 and 4 at 3.09 Å)", "Se2": "6 La at 3.08 Å", "Se3": "6 La (2 at 3.06, 2 at 3.07 and 2 at 3.09 Å)"}, "lowest_mixture_of_other_formulas": [{"formula": "LaSe", "space_group": "Fm-3m", "share_of_atoms": 0.833, "formation_energy_eV_per_atom": -2.274, "structure_is_from": "the Materials Project"}, {"formula": "LaIn", "space_group": "I4/mmm", "share_of_atoms": 0.167, "formation_energy_eV_per_atom": -0.664, "structure_is_from": "our own calculations"}], "energy_above_that_mixture_meV_per_atom": 29}, "notes_on_the_results": {"notes": ["Through its 5 Se, each La shares edges with 8 La, and corners with 9 La (La–Se–La 92 to 180°). That count leaves out In.", "The relaxed crystal is itself among the listed phases, one from Alexandria.", "No lower state came from starting with parallel spins."], "on_the_method": {"known_error": "On compounds with a large volume per atom in our tests, it missed measured formation enthalpies by 0.06 eV per atom and volumes by 1.7% on average. Its competing phases and elements may have used any of our builds. Put on one zero, their energies agreed within 0.13 meV per atom in nine of ten, but about one magnetic run in fifty ended in another state."}}, "run_times": {"relaxation_and_ground_state": ["The learned potential PET-MAD, first guess at the structure, which DFT may not use (12 atoms): 16 s on 4 vCPUs (Intel Xeon).", "r²SCAN+rVV10 single point (12 atoms, 3×3×3 k-mesh, spin-polarised): 38 s on 4 vCPUs (Intel Xeon).", "r²SCAN+rVV10 single point, 4 runs (12 atoms): from 10 s to 25 s (both of those: 96 k-points, spin-polarised, light settings) on 16 vCPUs, summing to 66 s.", "r²SCAN+rVV10 relaxation, 2 runs (12 atoms): 11 s (96 k-points, 5 steps) and 19 s (294 k-points, 4 steps) on 16 vCPUs (AMD EPYC).", "r²SCAN+rVV10 single point with band energies (12 atoms, 135 k-points, bands at 189 k-points): 36 s on 16 vCPUs (AMD EPYC).", "Together these used 39 vCPU-minutes."]}}